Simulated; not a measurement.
{"formula": "NaLiMgO2", "space_group": "P3m1", "property": "band gap", "method": {"name": "HSE06, without phonons or spin–orbit coupling, but for the values that name the coupling", "program": "dft", "known_error": "In our tests on four oxides of alkali or alkaline-earth metals to which it gave over 4 eV, HSE06 was 1.0 to 1.7 eV narrower than the measured band gap."}, "notes": ["In hindsight, the tests on four oxides probably overstate HSE06's error by about a fifth, since for Li₂O and CaO they set its indirect gap against a measured one that is probably direct. With its direct gaps for those two, HSE06 is about 0.8 to 1.35 eV too narrow."], "values": {"band_gap_eV": 4.64, "gap_type": "direct", "valence_top_at": "Γ", "conduction_bottom_at": "Γ", "least_direct_gap_eV": 4.64, "band_gap_with_spin_orbit_eV": 4.63}, "structure": {"cell": {"a": 3.289, "c": 5.791}, "sites": [["Na", "1a", 0, 0, 0], ["Li", "1b", "1/3", "2/3", 0.2968], ["Mg", "1c", "2/3", "1/3", 0.5958], ["O", "1b", "1/3", "2/3", 0.699], ["O", "1c", "2/3", "1/3", 0.2556]], "relaxed_in": "r²SCAN", "starting_structure": "a calculated one, made by putting other elements into a structure from the Materials Project or the Crystallography Open Database and relaxing it with the learned potential PET-OMat"}, "ground_state": {"method": "r²SCAN", "program": "dft", "energy_above_hull_meV_per_atom": 37, "band_gap_eV": 3.71, "magnetic_order": "none"}, "notes_on_the_results": {"notes": ["The gap with spin–orbit coupling is HSE06's, less the 0.01 eV that the coupling takes from the gap in r²SCAN on this structure."]}, "run_times": {"this_property": ["HSE06 single point (5 atoms, 144 k-points): 8 s on 16 vCPUs (Intel Xeon).", "r²SCAN+SOC single point with band energies (5 atoms, 196 k-points, with a search for the band edges over many further k-points): 13 s on 4 vCPUs (Intel Xeon).", "Together these used 3.0 vCPU-minutes.", "Of these, the runs added for a study of the band edges with spin–orbit coupling (methods run: r²SCAN+SOC) used 52 vCPU-seconds.", "A calculation may also rest on runs that weren't added for it."]}}